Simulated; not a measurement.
{"formula": "NaMnUSe4", "space_group": "Imma", "property": "plasma frequency and Fermi velocity", "method": {"name": "r²SCAN+rVV10", "program": "The DFT code and BoltzTraP2 26.3.1", "known_error": "In our tests on 28 metals, its plasma frequencies missed the measured ones by 13% in the median and were mostly too high, most of all in the magnets Fe and FeSn, at 1.7 and 2.6 times the measured."}, "notes": ["BoltzTraP2 interpolated the bands from 1728 irreducible k-points. The sums over the Fermi surface are at 300 K, without spin–orbit coupling. The plasma frequency is Drude's, unscreened. All electrons are taken to have one mean free path λ, which isn't calculated. Correlations that make electrons heavier are left out.", "In reality an actinide's 5f bands are much changed by spin–orbit coupling and by correlation, which are left out, so these figures are only a rough guide wherever those bands reach the Fermi level.", "These are the figures of the magnetic order that is given, and can change much with that order.", "The remaining notes are on the crystal's structure and ground state.", "A partly filled 5f shell has several states in r²SCAN, and a calculation can end in one that is up to 0.1 eV per atom above the lowest, with another gap and another ranking of the magnetic orders.", "The ground state's moments on uranium are the spins alone, without the orbital moments that spin–orbit coupling brings. The real moments on uranium, and their order, may be quite different, or they may vanish.", "r²SCAN puts the filled 5f levels of uranium too high and the empty ones too low, which can close a gap, and then makes its magnetic order unreliable.", "Without a U, r²SCAN+rVV10 can turn an insulating sulfide or selenide with moments into a metal, as r²SCAN did GaV₄S₈ in our tests, though most such metals had no gap in HSE06 either.", "r²SCAN+rVV10 can give a metal moments that are too large, or that the real one lacks, and can choose the wrong order."], "caution": "The crystal's structure or ground state is in some doubt; see the notes after the results.", "values": {"plasma_frequency_eV": 1.18, "rms_fermi_velocity_1e5_m_per_s": 1.84, "resistivity_times_mean_free_path_1e-16_ohm_m2": 72.4, "lowest_plasma_frequency_eV": 0.63, "highest_plasma_frequency_eV": 1.42, "resistivity_times_mean_free_path_along_best_axis_1e-16_ohm_m2": 40.4, "resistivity_times_mean_free_path_along_worst_axis_1e-16_ohm_m2": 227, "spin_polarisation_of_current_percent": 100}, "structure": {"cell": {"a": 7.852, "b": 8.818, "c": 10.366}, "sites": [["Na", "4e", 0, 0.25, 0.694], ["Mn", "4c", 0.25, 0.25, 0.25], ["U", "4a", 0, 0, 0], ["Se", "8h", 0, 0.0573, 0.2623], ["Se", "8i", 0.2238, 0.25, 0.9811]], "relaxed_in": "r²SCAN+rVV10", "starting_structure": "a calculated one from the Alexandria database"}, "ground_state": {"method": "r²SCAN+rVV10", "program": "dft", "energy_above_hull_meV_per_atom": 73, "magnetic_order": "ferromagnetic"}, "notes_on_the_results": {"notes": ["The plasma frequency is 1.42 eV along b, 1.33 along a and 0.63 along c, with a root mean square of 1.18.", "The resistivity times λ is 40.4 × 10⁻¹⁶ Ω m² along b, 81.5 along a and 227 along c, with a harmonic mean of 72.4.", "The mean plasma frequency is 1.18 eV for the majority spin and 0.00 eV for the minority spin, which add in squares. In these sums the two spins have 0.40 and 0.00 states per eV and atom. With one relaxation time, the current's spin polarisation is 100%, in favour of the majority spin.", "The remaining notes are on the crystal's structure and ground state.", "The gap depends on the magnetic order: on the k-points of the final runs in r²SCAN+rVV10, an order with opposed spins at +10.7 meV per Mn or U atom has a gap of about 0.5 eV, where the given order has none."]}, "run_times": {"this_property": ["r²SCAN+rVV10 single point with band energies, 13 runs (14 atoms, 288 k-points, spin-polarised): from 1.8 min (bands at 46 k-points) to 6.0 min (bands at 432 k-points) on 16 vCPUs, summing to 43 min.", "BoltzTraP2, band interpolation and Boltzmann transport, 5 runs (14 atoms, 6 bands): from 3 s (46 irreducible k-points) to 16 s (1,728 irreducible k-points) on 4 vCPUs (Intel Xeon), summing to 29 s.", "Together these used 11 vCPU-hours."]}}